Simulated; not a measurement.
{"formula": "Sr2Ca3", "space_group": "Ibam", "property": "Bader charges", "method": {"name": "r²SCAN, with Bader's analysis of the density", "program": "our DFT code", "known_error": "In our tests on over 100 crystals, our DFT code's and VASP's mean charges of an element differed by 0.01 e in the median, and by about 0.3 e at most, in perchlorates, where our DFT code's match a calculation with all the electrons."}, "notes": ["A Bader charge is not an oxidation state: in a salt it's usually smaller, and in an alloy it also counts how the atoms share the space.", "Our own script averages the atoms' charges, and gives any maximum of the density on a bond between two like atoms of a non-metal or metalloid to those atoms."], "caution": "Some of these results are doubtful; see the notes after them.", "structure": {"cell": {"a": 7.44, "b": 18.462, "c": 7.122}, "sites": [["Sr", "8j", 0.147, 0.1903, 0], ["Ca", "4a", 0, 0, 0.25], ["Ca", "8j", 0.1145, 0.4093, 0]], "relaxed_in": "r²SCAN", "starting_structure": "a calculated one from the Alexandria database"}, "values": {"mean_charges_e": null}, "ground_state": {"method": "r²SCAN", "program": "our DFT code", "energy_above_hull_meV_per_atom": 70, "magnetic_order": "ferromagnetic", "kind_of_order_is_decided_in_this_method": false}, "notes_on_the_results": {"notes": ["A run for this analysis departs from the ground state's: a moment differs by 0.18 μB. So one of the two isn't converged, or they are in different states. For that reason its figures, which follow, don't count as the crystal's values.", "Bader charges, in e, as each element's mean: Sr +0.82.", "The density has maxima away from the nuclei, whose 0.77 electrons per formula unit belong to no atom.", "Some are so faint that a small change of the density could remove them. Ca has −0.29 e with them and about −0.55 without, so its charge is not settled.", "The atoms' regions have mean volumes, in Å³, of: Sr 36.4 and Ca 52.4. They leave out 6% of the cell, where the density is under 0.001 electrons per bohr³ or belongs to no atom.", "The remaining notes are on the crystal's structure and ground state.", "Another structure of this formula, one from Alexandria in space group Fdd2, lies 28 meV per atom below the crystal.", "DFT often gives a metal weak moments that the real one lacks, so this one's may not be real."]}, "run_times": {"this_property": ["Our DFT code, r²SCAN single point with Bader charges, 2 runs (10 atoms, 200 k-points, spin-polarised): 96 s to 2.4 min each on 16 vCPUs (Intel Xeon)."]}}